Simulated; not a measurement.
{"formula": "AgSbS2", "space_group": "C2/c", "property": "point defect", "of": {"defect": "Ag vacancy", "site": ["Ag", "4e", 0, 0.4918, 0.25]}, "method": {"name": "HSE06 supercell at one k-point, with the atoms held where r²SCAN left them after a search in PBEsol, and corrected for its size", "program": "VASP 6.6.1, with our DFT code for the band gap and the permittivities, and pydefect 0.10.1 for the correction", "known_error": "This sort of defect wasn't checked systematically, but donors' levels deeper than 0.1 eV were 0.3 eV from measured ones on average, and anion vacancies' 0.5 eV."}, "notes": ["Charges from +1 to −1 were calculated, in a supercell of 80 atoms whose images lie 12.8 Å apart. There, at one mean-value k-point, away from Γ, VASP relaxed nine defect structures with PBEsol, and then, with r²SCAN, the best at each charge that the defect held. A relaxation stops, often at its first step in the second functional, once it is predicted to gain under 4 meV more in the first or 8 meV in the second, and that gain is counted. One that runs out of steps may have up to 50 meV left. The size correction (after Kumagai and Oba) uses a static permittivity of 11 to 21 by axis. Of two sites it is on the one that is lowest at a charge of −1, by 0.01 eV in PBEsol. Its other charges were started only there, and on another site its levels may differ.", "Only the nearest neighbours are listed, so longer bonds may be left out.", "The remaining notes are on the crystal's structure and ground state.", "r²SCAN puts Cu's and Ag's filled d levels too high, so such a compound's gap is typically 0.6 to 1.1 eV too narrow, and can close."], "caution": "The crystal's structure or ground state is in some doubt; see the notes after the results.", "values": {"host_band_gap_eV": 2.12, "stable_charges": [1, -1], "transition_levels": [{"charges": "+1/-1", "above_valence_band_eV": 0.23, "below_conduction_band_eV": 1.89}]}, "structure": {"cell": {"a": 12.796, "b": 4.627, "c": 13.274, "beta": 98.65}, "sites": [["Ag", "4a", 0, 0, 0], ["Ag", "4e", 0, 0.4918, 0.25], ["Sb", "8f", 0.2451, 0.0244, 0.8722], ["S", "8f", 0.1087, 0.3075, 0.4142], ["S", "8f", 0.1439, 0.1522, 0.699]], "relaxed_in": "r²SCAN", "starting_structure": "a measured one from the Crystallography Open Database"}, "ground_state": {"method": "r²SCAN", "program": "our DFT code", "energy_above_hull_meV_per_atom": 0, "magnetic_order": "none"}, "notes_on_the_results": {"notes": ["VASP then ran HSE06 on two of the defect's structures and on the perfect cell, with the atoms held. Those are the states that were stable in r²SCAN or might become so, and the hybrid hasn't tested any other charge. The valence-band top is the perfect cell's highest level, moved by r²SCAN's step from its k-point to the true top, and the gap of 2.1 eV is HSE06's by our DFT code. These values leave out spin–orbit coupling, which narrows the ground state's gap by 0.03 eV.", "As the Fermi level rises through the gap, the defect's charge goes from +1 to −1. (+1/−1) lies 0.23 eV above the valence-band top and 1.89 eV below the conduction-band bottom. It takes more than one electron at once (negative U), and there the charge 0 lies 0.15 eV higher by a hydrogen-like estimate.", "Counting from the valence-band top, the study from r²SCAN's energies, in the same gap, has (+1/−1) at 0.19 eV.", "At a charge of −1, its 4 nearest S (at first 2.55 to 2.63 Å away) move by up to 0.2 Å outwards. At a charge of +1, one S atom nearby moves 1.4 Å towards the site, and then has 1 S at 2.08 Å.", "The remaining notes are on the crystal's structure and ground state.", "Learned potentials relaxed some other structures of this formula and put them higher, and DFT didn't calculate them, so one may still be lower."]}, "run_times": {"this_property": ["Our DFT code, r²SCAN single point (16 atoms, 30 k-points): 12 s on 4 vCPUs (AMD EPYC).", "Our DFT code, HSE06 single point with band energies (16 atoms, 30 k-points, bands at 4 k-points): 2.3 min on 16 vCPUs (AMD EPYC).", "Our DFT code, r²SCAN single point with band energies (16 atoms, 60 k-points, bands at 4 k-points): 20 s on 4 vCPUs (AMD EPYC).", "Our DFT code, r²SCAN DFPT Γ-point phonons, permittivity and Born charges with their ground state (16 atoms, 40 k-points, further k-points of its own for the field's response): 3.3 min on 16 vCPUs (AMD EPYC).", "pydefect, finite-size charge corrections, 10 runs: 2 to 4 s each on 4 vCPUs, summing to 26 s.", "Its runs, timed or not, include those on the perfect crystal, and the semilocal search for the defect's structures."]}}